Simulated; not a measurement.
{"formula": "MgCo", "space_group": "Fd-3m", "property": "orbital make-up of the electronic states", "method": {"name": "r²SCAN, with Löwdin's projections of the states", "program": "our DFT code", "known_error": "In our tests on 61 crystals, our DFT code and VASP agreed within 0.05 eV on a centre and 1 point on a share nine times in ten, but another choice of orbitals often changes a share by 10 to 60% of itself, and typically moves a centre by 0.1 eV, or by 0.3 for an early metal's d and 0.7 for a metal's p."}, "notes": ["Our DFT code projects the states on free atoms' orbitals, made orthogonal by Löwdin's method, and our own script averages over energy, so counts and shares are approximate.", "A shell's centre is the mean energy of the middle 80% of its filled states, over all its element's atoms, and its marks are the means around their 10% and 90% points. Its count includes its share of the bonds, so a formally empty shell has one too.", "Energies are from the Fermi level, and states are counted down to −12 eV. A shell may have gaps between its marks, so its centre is a mean and needn't be a level. Weight in a distant band can pull a mark far out, and the centre too.", "Densities of states are of both spins, and are converged to about 5%, except beside narrow peaks and in dips. Those at the Fermi level are averaged over about 0.1 eV, so beside a steep edge they take in its tail.", "The rest of the states lies in shells that aren't named, such as most elements' outer s, or in no orbital, as between the atoms. Most metals' empty p shells aren't projected on, so their neighbours' counts and shares take in part of that weight.", "The remaining notes are on the crystal's structure and ground state.", "r²SCAN puts the magnetic metals Cr, Fe and Co too low in energy beside many of their compounds, so one that has been made can seem unstable, most of all where that element is among its competing phases.", "r²SCAN can give a metal moments that are too large, or that the real one lacks, and can choose the wrong order."], "structure": {"origin_choice": 2, "cell": {"a": 11.351}, "sites": [["Mg", "48f", 0.4256, 0.125, 0.125], ["Co", "16c", 0, 0, 0], ["Co", "32e", 0.2016, 0.2016, 0.2016]], "relaxed_in": "r²SCAN", "starting_structure": "a calculated one from the Materials Project"}, "values": {"filled_shells": {"Co 3d": {"electrons_per_atom": 7.9, "centre_eV": -2.6, "lower_mark_eV": -4.5, "upper_mark_eV": -0.7}}, "states_at_the_fermi_level_per_eV_per_atom": 0.75, "mean_states_per_eV_per_atom_in_ranges_from_the_fermi_level": {"−1.5 to 0 eV": 0.74, "−0.3 to 0 eV": 0.71, "0 to 0.3 eV": 0.94, "0 to 1.5 eV": 0.73}, "shares_at_the_fermi_level_percent": {"Co 3d": 73, "the rest": 27}, "states_at_the_fermi_level_per_eV_per_atom_of_its_element": {"Co 3d": 1.09}}, "ground_state": {"method": "r²SCAN", "program": "our DFT code", "energy_above_hull_meV_per_atom": 42, "magnetic_order": "ferromagnetic"}, "notes_on_the_results": {"notes": ["Within 1.5 eV of the Fermi level the density of states, per eV and atom and averaged over about 0.1 eV, is highest (1.07) at −0.60 eV. It stays above half of that from −0.78 to +0.72 eV. Within 1.5 eV of the Fermi level it is lowest (0.48) at −0.85 eV."]}, "run_times": {"this_property": ["Our DFT code, r²SCAN single point with density of states (24 atoms, 6×6×6 k-mesh, 10×10×10 k-mesh for the density of states, spin-polarised): 3.1 min on 16 vCPUs (Intel Xeon)."]}}